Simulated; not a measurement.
{"series": "Capture at the levels of Ga_As–Mg_Ga in zinc-blende GaAs", "what_changes": "the charge", "about": "These values are gathered from the members' own records, and the series may have further members that aren't given here. A pair of members is compared in the methods that have both. The methods disagree on it if two put it in opposite orders, each by more than any stated margin, and it's otherwise too close to tell if one is within that margin. Signs are counted likewise. A percentage is null where the mean size is within the margin. Agreement between methods doesn't show that they're right.", "quantities": [{"quantity": "the level above the valence band, in eV", "methods_and_checks": ["DFT, in supercells of 120 to 224 sites, with the screened hybrid HSE06, r²SCAN with 1/ε∞ of exact exchange (DD-r²SCAN), the middle-range hybrid HISS and plain r²SCAN. Each has its own band edges and its own curves, along the line between the two charges' minima. A small v is a vacancy. HSE06's levels passed their lab check, missing 55 measured ones, mostly in Si, Ge and GaN, by 0.13 eV on average (10% of the gap), while HISS's and r²SCAN's failed it. HSE06's differences within a host missed by 0.14 eV, nearly their own mean size, its only three in oxides were about 0.4 eV too shallow, and no gate oxide or silicon nitride was checked."], "members": [{"member": "(0/-1)", "HSE06": 0.3, "DD-r²SCAN": 0.31, "HISS": 0.38, "r²SCAN": 0.17}, {"member": "(-1/-2)", "note": "Its own record has further notes. It's outside the gap in r²SCAN.", "HSE06": 1.32, "DD-r²SCAN": 1.23, "HISS": 1.5, "r²SCAN": 1.03}], "agreement": {"margin": 0.03, "all methods": {"on_each_member's_sign": {"disagree": 0}, "on_each_pair's_order": {"disagree": 0}}, "DD-r²SCAN against HSE06": {"on_each_member's_sign": {"disagree": 0}, "on_each_pair's_order": {"disagree": 0}, "mean_difference": -0.04, "mean_absolute_difference_as_percent_of_the_mean_size": 6.2, "mean_absolute_difference_in_changes_between_members_as_percent_of_their_mean_size": 9.8}, "HISS against HSE06": {"on_each_member's_sign": {"disagree": 0}, "on_each_pair's_order": {"disagree": 0}, "mean_absolute_difference_as_percent_of_the_mean_size": 16.0, "mean_absolute_difference_in_changes_between_members_as_percent_of_their_mean_size": 9.8}, "r²SCAN against HSE06": {"on_each_member's_sign": {"disagree": 0}, "on_each_pair's_order": {"disagree": 0}, "mean_absolute_difference_as_percent_of_the_mean_size": 25.9, "mean_absolute_difference_in_changes_between_members_as_percent_of_their_mean_size": 15.7}}}, {"quantity": "the mean of the two charges' relaxation energies, in eV", "methods_and_checks": ["DFT, in supercells of 120 to 224 sites, with the screened hybrid HSE06, r²SCAN with 1/ε∞ of exact exchange (DD-r²SCAN), the middle-range hybrid HISS and plain r²SCAN. Each has its own band edges and its own curves, along the line between the two charges' minima. A small v is a vacancy. These missed their lab check: 20 in HSE06, mostly in GaN, were too large by 0.17 eV on average (53% of their mean), as an offset and not a factor, though changes within a host were good to 28%."], "members": [{"member": "(0/-1)", "note": "HSE06's and DD-r²SCAN's rest on an extended curve."}, {"member": "(-1/-2)", "note": "Its own record has further notes."}]}, {"quantity": "the classical barrier to capturing an electron, in eV, where the level is in the gap and the curves give one under 2.5", "methods_and_checks": ["DFT, in supercells of 120 to 224 sites, with the screened hybrid HSE06, r²SCAN with 1/ε∞ of exact exchange (DD-r²SCAN), the middle-range hybrid HISS and plain r²SCAN. Each has its own band edges and its own curves, along the line between the two charges' minima. A small v is a vacancy. These missed their lab check: half of 16 in HSE06 were 0.12 to 2.3 eV where the measured activation energy is under 0.09, so a high one doesn't show that the real capture is slow."], "members": [{"member": "(0/-1)"}, {"member": "(-1/-2)", "note": "Its own record has further notes.", "HSE06": 0.05, "DD-r²SCAN": 0.02, "HISS": 0.01}]}]}